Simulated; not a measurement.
{"formula": "SnTa2O6", "space_group": "C2/c", "property": "core-level binding energy in X-ray photoemission", "of": {"line": "Sn 3d5/2"}, "method": {"name": "HSE06 without the valence electrons' spin–orbit coupling, with a core electron taken out of one atom in a supercell of 72 atoms, and the valence electrons relaxed (ΔSCF)", "program": "dft", "known_error": "In our tests without moments, this calculation in HSE06 put 15 measured lines of elements past Ti too low by 0.4 to 2.8 eV, so only differences between one element's crystals should be set against measurements."}, "notes": ["The hole leaves the supercell charged. The DFT code adds 0.38 eV for its periodic images, with the electrons' permittivity of 5.2 to 6.1 that it gives in r²SCAN.", "Counted from the valence band's top, an energy tells as much of that top as of the atom's charge, and a spectrum that is counted from the Fermi level would lie higher.", "The energies are the calculation's own, with no measured line to set their scale. In the supercell, the DFT code's search for a lower state of the electrons was off. Satellites, vibrations and surfaces are left out.", "The remaining notes are on the crystal's structure and ground state.", "The gap in r²SCAN is typically 20 to 30% too narrow, by our tests."], "structure": {"cell": {"a": 17.264, "b": 4.87, "c": 5.556, "beta": 91.38}, "sites": [["Sn", "4e", 0, 0.2289, 0.25], ["Ta", "8f", 0.1699, 0.2434, 0.6635], ["O", "8f", 0.073, 0.08, 0.5945], ["O", "8f", 0.1442, 0.4594, 0.928], ["O", "8f", 0.2188, 0.062, 0.3515]], "relaxed_in": "r²SCAN", "starting_structure": "a calculated one from the Materials Project"}, "values": {"binding_energy_from_the_valence_band_top_eV": 482.27, "counted_from": "the valence band's top"}, "ground_state": {"method": "r²SCAN", "program": "dft", "energy_above_hull_meV_per_atom": 0, "magnetic_order": "none"}, "notes_on_the_results": {"notes": ["The same calculation in plain r²SCAN gives 485.03 eV. Part of that difference is the core's own, and alike in all of the element's crystals.", "The energies include +0.09 eV, by which a finer search of the k-points moves their zero in the ground state's own functional.", "The remaining notes are on the crystal's structure and ground state.", "The crystal's relaxation began in space group Cc with 18 atoms in the primitive cell, and ended within 0.03 Å of the higher symmetry of space group C2/c."]}, "run_times": {"this_property": ["HSE06 single point (18 atoms, 32 k-points): 21 s on 16 vCPUs (AMD EPYC).", "r²SCAN DFPT permittivity and Born charges with their ground state (18 atoms, 100 k-points, 100-point k-mesh for the density and further k-points of its own for the field's response): 14 s on 16 vCPUs (AMD EPYC).", "pydefect, image-charge correction: 2 s on 4 vCPUs (AMD EPYC).", "HSE06 ΔSCF core-level binding energy from a ground state and a spin-polarised core-hole run (72 atoms, 8 k-points): 46 min on 32 vCPUs (AMD EPYC).", "r²SCAN single point (18 atoms, 32 k-points): 11 s on 4 vCPUs (AMD EPYC).", "r²SCAN ΔSCF core-level binding energy from a ground state and a spin-polarised core-hole run (72 atoms, 8 k-points): 85 s on 16 vCPUs (AMD EPYC).", "Together these used 25 vCPU-hours."]}}